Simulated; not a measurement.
{"property": "cleavage", "host": "Ag", "host_structure": "fcc", "plane": "(1 1 0)", "series": ["The cleavage of fcc Ag", "The cleavage of fcc crystals on (1 1 0)"], "definition": "The work of separation is the energy to part the crystal at a cut, per unit area, and so is the sum of the two new faces' energies. The rigid one moves the two sides apart with no atom relaxed, and the traction is its slope with the opening. The cut is the one with the lowest relaxed work that was found in the plane's own cell, and the lowest work also counts any wider cell that was searched. Griffith's toughness is the stress intensity at which a sharp mode-I crack on this plane releases the lowest work, by anisotropic elasticity in plane strain. It is given as a range over the directions of the crack's front. It leaves out lattice trapping and plastic flow, so a ductile metal's real toughness is far higher. The z axis is the plane's normal, so a slab's upper face is (1 1 0).", "method": "r²SCAN in VASP 6.6.1 (a patched build), on 11 atoms that are 16.0 Å thick, in a cell of 2.90 × 4.11 Å, with about 12.5 Å of vacuum once they're apart. The learned potential PET-MAD ranked 1 cut of the plane's own cell, and searched the lowest for other forms, in 32 relaxations from shakes and bursts of heat. It searched 3 doubled cells and the 2×2 one likewise, for reconstructions and stepped cuts, in 365 more. r²SCAN then relaxed the starts that are listed, and every value and structure here is DFT's. No atom was added or removed, and a reconstruction of a longer period would be missed. Proposed forms in which a layer peels off, or a whole dense plane of a clean face slides onto other sites, were left out, since in a metastable crystal they begin another phase. The slab's middle, with 3 of its atoms, was held as in the crystal. The rest was relaxed on 128 k-points, and the energy is on 320 k-points, with Methfessel–Paxton smearing of 0.3 eV and, where its faces differ, a dipole correction. A relaxation had that only if the slab has a gap and its two vacuum levels differ by over 1 eV. The closed cell has the same points in the plane, and its cut was opened by lengthening its third vector, with fewer points along that as it opens, which can move the curve's tail by up to 3% of the work. All values are from plane waves to 600 eV and the PAW dataset Ag_sv_GW. Stresses were corrected for the basis's Pulay stress. The clean cells were run without spin. PBEsol, RPBE and r²SCAN+rVV10 repeated the key energies, and the traction at r²SCAN's peak, as single points on its structures, strained to their own lattices, but for r²SCAN+rVV10, which is on r²SCAN's. The other functionals had the starting moments of r²SCAN's magnetic states, and tried no others. Bader's charges are from critic2. Neighbours are listed out to 3.54 Å, or to 1.22 times the nearest one's distance if that is more, and gaps are those on the k-mesh. There is no spin–orbit coupling, zero-point motion or temperature.", "known_errors": "The main method missed its check against published measurements, most of them taken from abstracts or at second hand: Griffith's toughness was off by 64% (1.3 MPa√m) at the median of 12 measured planes of metallic crystals, and too low in 9, as plastic flow adds to the real one, and the order was right in 60% of the pairs whose measurements differ by over 30%. The plane of lowest toughness was one that is seen to cleave most readily in 36 of 47 crystals. In a sample of planes, a finer k-mesh or a thicker slab moved the work by under 1%, but by 3% where a face reconstructs deeply. Single points in a second code, our DFT code, on the same structures gave most works within 2%, and all within about 4%. With dispersion a slab still attracts its images: twice the vacuum raised such functionals' works by up to 0.013 J/m², which is 3% of a layered crystal's. A harder search of the wider cells was then added wherever a wider form competes, except in metallic elements, but such a plane may have a still lower one. The traction is that of the cut of the lowest rigid work, and on the learned potential another cut's peak is over 10% lower in 4% of planes.", "rigid_work_of_separation_J_per_m2": {"r2SCAN": 2.2, "PBEsol": 2.44, "RPBE": 1.369, "r2SCAN+rVV10": 2.76}, "relaxed_work_of_separation_J_per_m2": {"r2SCAN": 2.14, "PBEsol": 2.38, "RPBE": 1.333, "r2SCAN+rVV10": 2.68}, "agreement_on_the_lowest_work": "The methods span 1.35 J/m², or 63% of their mean size.", "peak_traction_GPa": {"r2SCAN": 12.2, "PBEsol": 14.4, "RPBE": 8.78, "r2SCAN+rVV10": 14.0}, "agreement_on_the_traction": "The methods span 5.62 GPa, or 46% of their mean size.", "opening_at_the_peak_r2SCAN_ang": 0.6, "Griffith_toughness_r2SCAN_MPa_sqrt_m": [0.408, 0.456], "stiffness_along_the_normal_r2SCAN_GPa": 149, "cut": {"bonds_broken_in_the_cell": "6 Ag–Ag of 2.90 Å", "outermost_atoms": "1 Ag on both faces", "gap_between_its_atomic_planes_ang": 1.45, "bonds_broken_per_nm2": 50.3, "rigid_work_per_broken_bond_r2SCAN_eV": 0.27}, "perfect_crystal_r2SCAN": {"space_group": "Fm-3m (225)", "conventional_cell_to_which_the_indices_refer": {"a_ang": 4.106}, "atoms": [{"element": "Ag", "neighbours_ang": "12 Ag at 2.903", "bader_charge_e": 0.0}]}, "rigid_opening_r2SCAN": {"columns": ["opening_ang", "energy_J_per_m2", "traction_GPa"], "rows": ["0 | 0.0 | 0.05", "0.15 | 0.056 | 6.65", "0.3 | 0.186 | 10.1", "0.45 | 0.352 | 11.7", "0.6 | 0.534 | 12.2", "0.8 | 0.778 | 11.9", "1.05 | 1.062 | 10.6", "1.4 | 1.398 | 8.39", "1.9 | 1.738 | 5.35", "2.6 | 2.005 | 2.56", "3.6 | 2.153 | 0.65", "apart | 2.202 | –"]}, "starts_on_the_coarser_mesh_r2SCAN": [{"start": "the rigid cut", "work_J_per_m2": 2.14, "ended": "as the one given"}, {"start": "a shake of the best", "work_J_per_m2": 2.14}], "relaxed_slab_r2SCAN": {"work_function_eV": 4.05, "outermost_atoms_of_either_face": [{"element": "Ag", "depth_ang": 0.0, "moved_outwards_ang": -0.11, "moved_sideways_ang": 0.0, "neighbours_ang": "1 Ag at 2.818, 4 Ag at 2.839, 2 Ag at 2.903", "bader_charge_e": -0.01}, {"element": "Ag", "depth_ang": 1.32, "moved_outwards_ang": 0.02, "moved_sideways_ang": 0.0, "neighbours_ang": "4 Ag at 2.839, 2 Ag at 2.903, 5 Ag at 2.928", "bader_charge_e": -0.01}], "structure": {"cell_ang": [[2.903, 0.0, 0.0], [0.0, 4.106, 0.0], [0.0, 0.0, 27.0]], "atoms_ang": ["Ag 1.452 2.053 6.360", "Ag 2.903 4.106 7.677", "Ag 4.355 6.159 9.177", "Ag 5.807 8.212 10.606", "Ag 7.259 10.265 12.057", "Ag 8.710 12.318 13.509", "Ag 10.162 14.371 14.960", "Ag 11.614 16.424 16.412", "Ag 13.065 18.477 17.840", "Ag 14.517 20.530 19.340", "Ag 15.969 22.583 20.657"]}}, "run_times": ["r²SCAN relaxation of the crystal, in VASP (1 atoms): 276 s on 16 vCPUs (AMD EPYC).", "a search of cuts and their faces on the learned potential PET-MAD (11 atoms): 83 s on 16 vCPUs (AMD EPYC).", "r²SCAN relaxation of a slab, in VASP (11 atoms): 1,010 s on 16 vCPUs (AMD EPYC).", "r²SCAN relaxation of a slab, from a shake, in VASP (11 atoms): 2,333 s on 16 vCPUs (AMD EPYC).", "r²SCAN single point of the closed cell, in VASP (11 atoms): 1,644 s on 16 vCPUs (AMD EPYC).", "r²SCAN single point of a slab, in VASP, 2 runs (11 atoms): 1,117 to 1,296 s each on 16 vCPUs (AMD EPYC).", "r²SCAN single point of a partly opened cut, in VASP, 10 runs (11 atoms): 1,100 to 3,500 s each on 16 vCPUs (AMD EPYC).", "PBEsol relaxation of the crystal, in VASP (1 atoms): 75 s on 16 vCPUs (AMD EPYC).", "PBEsol single point of the closed cell, in VASP (11 atoms): 751 s on 16 vCPUs (AMD EPYC).", "PBEsol single point of a slab, in VASP, 2 runs (11 atoms): 652 to 687 s each on 16 vCPUs (AMD EPYC).", "PBEsol single point of a partly opened cut, in VASP (11 atoms): 726 s on 16 vCPUs (AMD EPYC).", "RPBE relaxation of the crystal, in VASP (1 atoms): 79 s on 16 vCPUs (AMD EPYC).", "RPBE single point of the closed cell, in VASP (11 atoms): 792 s on 16 vCPUs (AMD EPYC).", "RPBE single point of a slab, in VASP, 2 runs (11 atoms): 778 to 840 s each on 16 vCPUs (AMD EPYC).", "RPBE single point of a partly opened cut, in VASP (11 atoms): 960 s on 16 vCPUs (AMD EPYC).", "r²SCAN+rVV10 single point of the closed cell, in VASP (11 atoms): 6,023 s on 16 vCPUs (AMD EPYC).", "r²SCAN+rVV10 single point of a slab, in VASP, 2 runs (11 atoms): 748 to 779 s each on 16 vCPUs (AMD EPYC).", "r²SCAN+rVV10 single point of a partly opened cut, in VASP (11 atoms): 1,700 s on 16 vCPUs (AMD EPYC).", "a search of faces in a wider cell on the learned potential PET-MAD, 4 runs (22 to 44 atoms): 156 to 532 s each on 16 vCPUs (AMD EPYC, Intel Xeon).", "r²SCAN phonons and stiffness of the unstrained crystal, in VASP (32 atoms): 4,095 s on 32 vCPUs (AMD EPYC)."]}